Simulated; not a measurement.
{"formula": "BaPb2Te3", "space_group": "Immm", "property": "refractive index and optical absorption", "method": {"name": "r²SCAN+rVV10 by independent particles, moved to HSE06's gap, without excitons, local fields, phonons or spin–orbit coupling", "program": "dft", "known_error": "In our test on PbTe, whose gap spin–orbit coupling nearly closes, this method falsely made it a solar cell of 28% efficiency."}, "notes": ["If p, d or f levels of Pb and Te form a band edge, spin–orbit coupling mixes them, which can shrink the spread between polarisations.", "The onsets share the error of HSE06's gap. In our tests on 56 compounds of Tl, Pb or Bi, HSE06 without spin–orbit coupling missed the measured gap by 0.5 eV on average, and was usually too wide.", "Coordinates of k are in the reciprocal axes of the conventional cell.", "The remaining notes are on the crystal's structure and ground state.", "Without spin–orbit coupling, the gap in r²SCAN+rVV10 of a compound of Pb, Bi or Po can be far wider than the real one, as it is in PbTe and Bi₂Te₃.", "With spin–orbit coupling a gap in r²SCAN+rVV10 is usually too narrow, so it needn't be nearer the real one than the gap without."], "caution": "Some of these results are doubtful; see the notes after them.", "values": {"refractive_index_at_long_wavelengths": 3.5, "electronic_permittivity": 12.2, "refractive_index_at_589_nm": 5.15, "refractive_index_at_589_nm_by_polarisation": {"along a": 4.76, "along b": 6.15, "along c": 4.53}, "birefringence_at_long_wavelengths": 0.272, "birefringence_at_589_nm": 1.623, "abbe_number": null, "onset_of_direct_absorption_at_1_per_μm_eV": 1.97, "onset_above_band_gap_eV": 0.16, "onset_of_direct_absorption_at_10_per_μm_eV": 2.08, "direct_absorption_at_589_nm_per_μm": 12, "efficiency_of_an_ideal_solar_cell_0.5_μm_thick_by_direct_absorption_percent": 21.4}, "structure": {"cell": {"a": 4.703, "b": 6.689, "c": 14.204}, "sites": [["Ba", "2a", 0, 0, 0], ["Pb", "4i", 0, 0, 0.3346], ["Te", "2d", 0.5, 0, 0.5], ["Te", "4j", 0.5, 0, 0.1782]], "relaxed_in": "r²SCAN+rVV10", "starting_structure": "a calculated one from the Alexandria database"}, "ground_state": {"method": "r²SCAN+rVV10", "program": "dft", "energy_above_hull_meV_per_atom": 30, "magnetic_order": "none"}, "notes_on_the_results": {"notes": ["Spin–orbit coupling takes much of HSE06's gap, so this spectrum, which lacks it, may be far from the real one.", "Every transition is moved up by 0.22 eV, which makes the least direct gap 1.93 eV, as in HSE06. The band gap in HSE06 is 1.81 eV, and without phonons nothing is absorbed between the two.", "The transition across r²SCAN+rVV10's least direct gap, at a point near k = (0, 0.59, 0), is allowed: its Kane energy 2|p|²/m is 2.94 eV, as a mean over polarisations (0.00 along a, 8.8 along b and 0.00 along c).", "Some polarisation reaches 1 per μm at 1.94 eV, and at 2.12 eV all of them do, a spread of 0.18 eV. By axis, it is first reached at 2.12 eV along a, 1.94 eV along b and 2.06 eV along c.", "Up to 9 eV, the mean ε₂, smoothed by 0.1 eV, has a peak of 26 at 2.8 eV.", "Light of 589 nm lies above the direct gap, so the index there is the real part of a complex one, which we haven't tested and which can change fast with the wavelength. The mean index rises by 0.6270 from 656 to 486 nm, for an Abbe number of 6.6, which doesn't count, since the crystal absorbs at or near those wavelengths.", "The mean indices, the absorption, its onsets and the efficiency are from n and k averaged over the three principal polarisations, whose permittivities are the eigenvalues of the complex tensor. The electronic permittivity is the mean of those eigenvalues in the static limit, and so needn't be the mean index squared. At 589 nm the three polarisations have indices of 4.53, 4.76 and 6.15, and coefficients 4πk/λ of 3.8, 0.90 and 31 per μm. Where the polarisations differ much, a real film or powder can be far from their mean, depending on its grains' size and orientation.", "Sunlight (AM1.5G) offers 19.4 mA/cm² above the band gap of 1.81 eV, of which a film 500 nm thick on a mirror, with no reflection at its front, absorbs 15.4 by direct transitions. With only the radiative loss of a perfect absorber with that gap, a film's efficiency would be 21.4%.", "Spin–orbit coupling, which is left out, narrows the least direct gap by 0.92 eV, and may move the onsets by as much. A solar cell's efficiency could be far from this one."]}, "run_times": {"this_property": ["HSE06 single point with band energies (6 atoms, 48 k-points, bands at 6 k-points): 23 s on 16 vCPUs (Intel Xeon).", "r²SCAN+rVV10 single point with independent-particle optics (6 atoms, 72 k-points, 87 bands, k·p interpolation between the k-points): 75 s on 4 vCPUs (Intel Xeon).", "r²SCAN+rVV10 single point with independent-particle optics (6 atoms, 72 k-points, 1 k-point for the optics, 19 empty bands): 38 s on 4 vCPUs (Intel Xeon).", "Together these used 14 vCPU-minutes."]}}